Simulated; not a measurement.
{"formula": "C12H14O6", "space_group": "P2_1/c", "property": "orbital make-up of the electronic states", "method": {"name": "r²SCAN+rVV10, with Löwdin's projections of the states", "program": "our DFT code", "known_error": "In our tests on 61 crystals, our DFT code and VASP agreed within 0.05 eV on a centre and 1 point on a share nine times in ten, but another choice of orbitals often changes a share by 10 to 60% of itself, and typically moves a centre by 0.1 eV, or by 0.3 for an early metal's d and 0.7 for a metal's p."}, "notes": ["Our DFT code projects the states on free atoms' orbitals, made orthogonal by Löwdin's method, and our own script averages over energy, so counts and shares are approximate.", "A shell's centre is the mean energy of the middle 80% of its filled states, over all its element's atoms, and its marks are the means around their 10% and 90% points. Its count includes its share of the bonds, so a formally empty shell has one too.", "Energies are from the valence-band top, and states are counted down to −12 eV. A shell may have gaps between its marks, so its centre is a mean and needn't be a level. Weight in a distant band can pull a mark far out, and the centre too.", "The shares of the highest filled and the lowest empty state are means over any states that are degenerate with them. Those within 0.3 eV can differ, since a flatter band nearby can outweigh that state.", "The rest of the states lies in shells that aren't named, such as most elements' outer s, or in no orbital, as between the atoms.", "The remaining notes are on the crystal's structure and ground state.", "In a crystal of molecules, the gap in r²SCAN+rVV10 was typically 35 to 45% narrower than by G₀W₀ in our tests."], "caution": "Some of these results are doubtful; see the notes after them.", "structure": {"cell": {"a": 3.815, "b": 15.617, "c": 9.551, "beta": 105.51}, "sites": [["C", "4e", 0.0279, 0.0046, 0.3048], ["C", "4e", 0.0309, 0.0052, 0.1498], ["C", "4e", 0.1425, 0.0638, 0.933], ["C", "4e", 0.1802, 0.0705, 0.0815], ["C", "4e", 0.3113, 0.7347, 0.7939], ["C", "4e", 0.4815, 0.2053, 0.0902], ["H", "4e", 0.0868, 0.731, 0.2206], ["H", "4e", 0.1707, 0.0585, 0.4887], ["H", "4e", 0.202, 0.6816, 0.8434], ["H", "4e", 0.256, 0.1118, 0.8765], ["H", "4e", 0.2469, 0.2367, 0.0161], ["H", "4e", 0.3432, 0.6803, 0.4742], ["H", "4e", 0.4886, 0.7083, 0.7323], ["O", "4e", 0.1374, 0.0525, 0.6493], ["O", "4e", 0.2024, 0.0662, 0.3875], ["O", "4e", 0.3565, 0.1359, 0.1627]], "relaxed_in": "r²SCAN+rVV10", "starting_structure": "a measured one from the Crystallography Open Database"}, "values": {"filled_shells": {"C 2p": {"electrons_per_atom": 2.6, "centre_eV": -5.39, "lower_mark_eV": -9.3, "upper_mark_eV": -1.9}, "H 1s": {"electrons_per_atom": 0.7, "centre_eV": -5.76, "lower_mark_eV": -10.6, "upper_mark_eV": -2.8}, "O 2p": {"electrons_per_atom": 4.5, "centre_eV": -4.57, "lower_mark_eV": -9.0, "upper_mark_eV": -1.7}}, "shares_within_0.3_eV_of_the_valence_band_top_percent": {"C 2p": 57, "O 2p": 37, "H 1s": 4, "the rest": 1}, "shares_within_0.3_eV_of_the_conduction_band_bottom_percent": {"C 2p": 73, "O 2p": 23, "H 1s": 1, "the rest": 4}, "shares_of_the_highest_filled_state_percent": {"C 2p": 57, "O 2p": 36, "H 1s": 5, "the rest": 1}, "shares_of_the_lowest_empty_state_percent": {"C 2p": 71, "O 2p": 22, "H 1s": 1, "the rest": 6}}, "ground_state": {"method": "r²SCAN+rVV10", "program": "our DFT code", "energy_above_hull_meV_per_atom": 189, "magnetic_order": "none"}, "notes_on_the_results": {"notes": ["What a shell has below the lowest energy that is counted, as in the 2s bands of N, O and F, is left out, so its count can be short. That limit may run through a band here, so the marks and centres of H 1s may depend on it.", "The remaining notes are on the crystal's structure and ground state.", "Its volume ends 6% smaller than in the measured structure from which it began. The calculation leaves out thermal and zero-point expansion."]}, "run_times": {"this_property": ["Our DFT code, r²SCAN+rVV10 single point with density of states (64 atoms, 63 k-points, 360-point k-mesh for the density of states): 80 s on 16 vCPUs (AMD EPYC)."]}}